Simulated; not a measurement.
{"material": "amorphous Si₆₅Ge₃₅ oxide", "nominal_atomic_percent": {"Ge": 11.67, "O": 66.67, "Si": 21.67}, "how_its_cells_were_made": "The learned potential PET-MAD-S 1.6 cooled 6 melts of about 102 atoms (starting temperature 4200 to 4500 K) at 92 to 99 K/ps, with its pressure corrected to DFT's, to 45% of their starting temperature, and then to 300 K in a few ps. VASP, in r²SCAN+rVV10 without spin, then relaxed each glass's atoms and volume at 0 K. Springs kept the hot anions from pairing. So fast a quench leaves more disorder than a real glass has, and the composition may really crystallise or unmix.", "cell": "Number 3 of 6. One cell's values scatter about the glass's.", "atoms_in_the_cell": {"Ge": 12, "O": 68, "Si": 22}, "structure": {"method": "A learned potential's quench, last relaxed in r²SCAN+rVV10 by our DFT code.", "cubic_cell_side_angstrom": 11.579, "positions_angstrom": {"Ge": [[4.35, 7.94, 6.23], [7.55, 11.2, 10.72], [0.19, 4.05, 8.07], [2.86, 5.06, 6.86], [8.48, 5.33, 2.34], [10.93, 9.14, 11.45], [10.41, 11.48, 1.56], [2.05, 9.13, 10.56], [7.1, 1.38, 2.01], [10.2, 6.15, 6.76], [8.44, 9.34, 1.45], [7.17, 7.6, 6.56]], "O": [[10.81, 6.95, 8.17], [7.06, 8.99, 2.45], [4.17, 1.91, 4.36], [0.7, 2.62, 7.21], [3.67, 11.03, 3.71], [10.76, 8.9, 9.73], [9.86, 8.36, 1.03], [5.9, 10.98, 10.19], [7.85, 6.6, 1.35], [4.52, 8.65, 2.96], [0.07, 10.75, 2.53], [9.56, 6.02, 3.46], [0.83, 3.97, 0.94], [11.04, 0.88, 8.72], [6.52, 7.18, 8.13], [0.59, 9.05, 7.35], [3.18, 4.23, 5.39], [3.45, 4.02, 8.11], [11.0, 3.23, 3.13], [9.23, 4.05, 1.39], [11.22, 8.05, 3.3], [0.97, 0.03, 6.73], [4.68, 5.77, 9.62], [1.5, 1.84, 11.19], [7.07, 4.65, 3.13], [8.51, 1.99, 2.89], [7.0, 6.46, 10.56], [10.13, 10.6, 7.15], [0.04, 9.96, 4.97], [0.29, 3.83, 9.82], [6.23, 2.47, 7.36], [2.73, 4.19, 10.71], [11.23, 6.43, 5.39], [5.53, 11.28, 5.44], [5.02, 3.16, 9.88], [0.6, 5.56, 3.06], [3.64, 0.35, 11.02], [5.67, 5.15, 0.94], [1.0, 8.69, 0.33], [6.89, 4.61, 8.74], [8.74, 1.19, 7.33], [10.57, 10.84, 11.54], [7.65, 0.79, 0.45], [2.06, 3.28, 3.23], [7.82, 9.62, 11.42], [5.13, 10.33, 1.04], [1.93, 9.19, 3.1], [6.1, 0.46, 3.09], [8.96, 10.8, 2.29], [1.21, 5.3, 7.38], [3.51, 6.67, 7.03], [8.74, 11.24, 9.44], [7.32, 9.34, 6.35], [1.6, 7.92, 9.37], [4.49, 4.21, 3.13], [6.06, 2.7, 1.59], [10.48, 1.6, 1.24], [8.62, 6.71, 6.26], [4.86, 9.34, 7.2], [6.51, 11.4, 7.74], [3.78, 9.3, 10.64], [5.8, 7.23, 5.51], [5.52, 7.75, 0.73], [3.23, 8.74, 5.19], [1.45, 10.77, 10.25], [2.17, 1.17, 8.82], [10.2, 4.51, 7.4], [7.26, 1.87, 9.4]], "Si": [[6.48, 6.48, 0.49], [1.31, 3.45, 11.06], [9.67, 0.16, 8.22], [2.19, 0.63, 10.35], [9.79, 2.72, 2.18], [5.81, 4.16, 2.22], [7.21, 1.25, 7.84], [6.25, 6.03, 9.22], [3.36, 9.44, 3.74], [4.87, 0.44, 4.15], [11.07, 6.52, 3.77], [6.04, 10.33, 6.65], [3.47, 3.36, 4.05], [0.03, 10.3, 6.52], [0.85, 1.16, 7.88], [0.77, 4.01, 2.58], [5.57, 8.95, 1.79], [0.16, 8.18, 8.64], [3.91, 4.33, 9.63], [0.39, 9.48, 3.47], [4.62, 10.63, 11.1], [6.3, 3.11, 8.9]]}}, "density": {"method": "The volume that VASP's r²SCAN+rVV10 gave after the learned potential's quench.", "known_error": "It was 4% from the measured density (root mean square) in 45 oxide glasses and dense films.", "g_per_cm3": 2.76}, "thermal_conductivity": {"method": "Calculated by the harmonic theory of Allen and Feldman, in r²SCAN+rVV10 without spin, by our plane-wave PAW DFT code. That relaxed the cell's atoms again at its volume, to 0.003 eV/Å, and found its force constants by perturbation theory, at 500 eV and Γ. They were interpolated to 4×4×4 wavevectors, with the long-ranged forces of the Born charges. A mode's diffusivity sums its couplings to the others by the heat flux, and we gave that sum's delta function a Gaussian's standard deviation of 1.4 meV, which is four spacings of the lower half of the modes. The modes have Bose–Einstein statistics, and the structure is frozen at every temperature. Anharmonicity, the long free paths of sound waves, any electrons' heat and a film's interfaces are left out.", "known_error": "It usually reads low, and it failed its check on films. For about 55 bulk oxide glasses at room temperature, it gave a median 0.8 of the measured value, and 0.65 to 1.1 for eight in ten. About a quarter of those were measured as diffusivities, which we multiplied by our own heat capacities. For 19 oxide and nitride films the median was 0.8 too, but that range was 0.5 to 1.6, and it predicted the changes between one laboratory's films no better than assuming none. In–Zn and In–Ga–Zn oxides read 0.45 to 0.75, and no oxide of Hf or Zr could be checked. Other temperatures are nearly unchecked, and the cold values can be much lower still, as Si₃N₄'s was at 100 K.", "at_300_k_w_per_m_k": 0.726, "along_x_y_and_z_at_300_k_w_per_m_k": [0.742, 0.769, 0.666], "by_temperature_w_per_m_k": {"100 K": 0.417, "150 K": 0.544, "200 K": 0.626, "250 K": 0.683, "300 K": 0.726, "400 K": 0.785, "500 K": 0.823, "600 K": 0.848}}, "dielectric_response": {"method": "Perturbation theory in r²SCAN+rVV10 by our DFT code, on a shifted 2×2×2 mesh, with the ions' part from the harmonic modes at Γ. One soft mode can dominate that part in a cell.", "known_error": "These weren't themselves checked against measurements. In 356 oxide cells both constants were a median 2% above those of a method in VASP, whose static constant erred by about 25% against measured oxides. That one was 1.6 to 1.8 times too high for five of nine films with much La or Zr, and only 0.4 to 0.6 of the four highest measured constants, those of Nb₂O₅, SrTa₂O₆, LaLuO₃ and a bismuth borate.", "electronic_dielectric_constant": 2.3, "static_dielectric_constant": 4.4, "mean_born_charges_e": {"Ge": 3.17, "O": -1.61, "Si": 3.23}}, "run_times": ["r²SCAN+rVV10 relaxation, perturbation theory with a field and Allen–Feldman sums in our DFT code (102 atoms): 566 s on 16 vCPUs (AMD EPYC)."]}